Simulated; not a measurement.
{"formula": "Pb2(BO3)Br", "space_group": "P321", "property": "doping limits", "method": {"name": "r²SCAN supercells of the charged native defects, at one k-point, corrected for their size, and set against HSE06's band edges", "program": "VASP 6.6.1, with our DFT code for the band edges and the permittivity, and pydefect 0.10.1 for the correction", "known_error": "Where two crystals' limits differed by 0.75 eV or more, the one with the lower value had reached the higher measured carrier density in 26 of 26 p-type pairs, mostly against three oxides, and 36 of 47 n-type ones, and in wide gaps the limits can be too hopeful by 0.7 eV or more."}, "notes": ["The limits are from vacancies of Pb, B, O and Br; the vacancy of a whole BO₃ ion; interstitial Pb, B, O and Br; the antisites O on B, O on Pb, Br on O, Br on B, Br on Pb, B on O, B on Br, Pb on O, Pb on Br and O on Br. Net charges are in brackets, with any spin. With its electrons paired, each is taken at its usual charges, or, if it has none, at growing charges of both signs, up to one that is too great for it, and beyond 4 only as far as its ions' full charges lead. Unpaired electrons are tried where one of those states has a level for them. A listed state needn't be the defect's stable one anywhere in the gap, and at a high charge may include carriers that the host traps beside it. No molecular ion was calculated as an interstitial. The supercell has 56 atoms, and its images lie 10.0 Å apart. There, at one mean-value k-point, away from Γ, VASP relaxed 122 defect structures with PBEsol, and then, with r²SCAN, each defect's best at each charge that it held. A relaxation stops, often at its first step in the second functional, once it is predicted to gain under 4 meV more in the first or 8 meV in the second, and that gain is counted. One that runs out of steps may have up to 50 meV left. The size correction (after Kumagai and Oba) uses a static permittivity of 10.9 to 14.5 by axis.", "A limit is the Fermi level at which the first of these native defects costs nothing, and says nothing of whether a dopant dissolves or is shallow. The growth may be as rich in Br as the element is at 0 K, and isn't limited by the hot gas.", "The remaining notes are on the crystal's structure and ground state.", "The gap in r²SCAN is typically 20 to 30% too narrow, by our tests.", "With spin–orbit coupling a gap in r²SCAN is usually too narrow, so it needn't be nearer the real one than the gap without."], "values": {"host_band_gap_eV": 4.29, "p_type_limit_above_valence_band_eV": 0.68, "n_type_limit_below_conduction_band_eV": null, "growth_for_these_limits": "the best for each doping"}, "structure": {"cell": {"a": 4.99, "c": 6.79}, "sites": [["Pb", "2d", "1/3", "2/3", 0.21], ["B", "1a", 0, 0, 0], ["O", "3e", 0.7238, 0, 0], ["Br", "1b", 0, 0, 0.5]], "relaxed_in": "r²SCAN", "starting_structure": "a calculated one from the Open Quantum Materials Database"}, "ground_state": {"method": "r²SCAN", "program": "our DFT code", "energy_above_hull_meV_per_atom": 0, "magnetic_order": "none"}, "notes_on_the_results": {"notes": ["Aligned by the mean electrostatic potential, HSE06's valence-band top lies 0.37 eV below r²SCAN's, and its conduction-band bottom 0.21 eV above r²SCAN's, whose gap is 3.70 eV with the supercell's settings. These values leave out spin–orbit coupling, which narrows the ground state's gap by 0.37 eV. HSE06 can make a gap this wide too narrow, and both limits too hopeful. In our tests the limits were up to 0.7 eV too hopeful in main-group oxides and nitrides, and the gaps fell shortest in salts, while those of titanates and a tantalate were about right. The chemical potentials are bounded by the crystal's competing phases, calculated in our DFT code with r²SCAN at 0 K, and by O₂ at 1000 K and 1 bar, with free energies from CODATA and the NIST-JANAF tables. Any lower form of its own formula is ignored.", "p-type limit: 0.68 eV, counted from the valence-band top into the gap. With the Fermi level there, the Br vacancy (+) costs nothing. This is in the growth that favours p-type doping most, with chemical potentials, counted from the elements at 0 K, of −1.77 eV for Pb, −4.96 eV for B, −1.10 eV for O and −0.71 eV for Br, in equilibrium with O₂ gas at 1000 K and 1 bar, solid Pb₂B₅O₉Br from the Materials Project and solid PbBr₂ from the Materials Project.", "In that growth, with the Fermi level at the valence-band top, the formation energies, in the order in which the donors would pin it, are −0.68 eV for the Br vacancy (+), −1.95 eV for the BO₃ vacancy (3+), −0.96 eV for interstitial Pb (2+), −1.27 eV for Pb on Br (3+), −1.40 eV for the BO₃ vacancy (4+, spin 1/2), −0.60 eV for interstitial Pb (4+), −0.24 eV for the O vacancy (2+), −0.14 eV for Pb on O (4+), 0.46 eV for the BO₃ vacancy (2+, spin 1/2), 0.90 eV for Pb on Br (2+, spin 1/2), 1.54 eV for Pb on O (3+, spin 1/2), 1.13 eV for interstitial Br (+), 1.16 eV for Br on O (+), 1.41 eV for interstitial Pb (+, spin 1/2), 4.22 eV for interstitial B (3+), 3.19 eV for Pb on O (2+), 3.36 eV for Br on B (2+), 5.85 eV for B on Br (3+, spin 1/2), 2.15 eV for the O vacancy (+, spin 1/2), 6.24 eV for interstitial B (2+, spin 1/2), 3.16 eV for Pb on Br (+, spin 1), 7.17 eV for B on Br (2+), 3.60 eV for Br on Pb (+), 8.08 eV for B on O (2+, spin 1/2), 4.79 eV for Br on B (+, spin 1/2), 5.01 eV for O on B (+), 5.06 eV for Pb on O (+, spin 1/2), 9.18 eV for B on Br (+, spin 1/2) and 9.28 eV for B on O (+). Where a defect costs more at a greater charge, by these energies it never takes that charge with the Fermi level in the gap. For Br on Pb (3+), B on O (3+), B on O (5+), a lower form of B on Br (2+) and B on Br (4+) there is only a rough estimate from PBEsol, by which each would pin the Fermi level later. Around the Br vacancy (+), its 2 nearest B (at first 3.39 Å away) move by under 0.05 Å on average, its 6 nearest Pb (at first 3.49 Å away) move about 0.05 Å outwards, and its 6 nearest O (at first 3.66 Å away) move by under 0.05 Å on average.", "n-type limit: not settled, since the atoms didn't settle around one form of Br on Pb (3−) and the whole cell rearranged around O on Pb (4−), which might pin first. The structures that did settle put it at 0.79 eV or more, counted from the conduction-band bottom into the gap. With the Fermi level at that value, interstitial O (2−) and interstitial Br (−) cost nothing. This is with chemical potentials, counted from the elements at 0 K, of 0.00 eV for Pb, −2.32 eV for B, −2.86 eV for O and −1.61 eV for Br, in equilibrium with elemental Pb and solid Pb₂B₅O₉Br from the Materials Project.", "In that growth, with the Fermi level at the conduction-band bottom, the formation energies, in the order in which the acceptors would pin it, are −1.59 eV for interstitial O (2−), −0.79 eV for interstitial Br (−), −2.08 eV for Br on Pb (3−), −1.26 eV for the Pb vacancy (2−), −1.05 eV for Pb on Br (3−), −1.01 eV for the B vacancy (3−), −0.99 eV for Pb on Br (4−, spin 1/2), −0.40 eV for Br on B (4−), −0.04 eV for Pb on Br (2−, spin 1/2), 0.33 eV for O on Br (2−, spin 1/2), 1.74 eV for Pb on O (4−), 1.42 eV for Br on B (3−, spin 1/2), 0.97 eV for Br on Pb (2−, spin 1/2), 1.71 eV for Pb on O (3−, spin 1/2), 0.67 eV for O on Br (−), 1.46 eV for the B vacancy (2−, spin 1/2), 2.39 eV for O on B (3−), 1.66 eV for Pb on O (2−), 3.37 eV for B on Br (4−), 4.38 eV for B on O (4−, spin 1/2), 1.17 eV for Pb on Br (−, spin 1), 1.26 eV for the Br vacancy (−), 4.01 eV for B on O (3−), 2.86 eV for Br on B (2−), 4.44 eV for B on Br (3−, spin 1/2), 1.61 eV for interstitial O (−, spin 1/2), 3.24 eV for O on Pb (2−), 4.24 eV for O on B (2−, spin 1/2), 4.81 eV for B on O (2−, spin 1/2), 2.48 eV for the Pb vacancy (−, spin 1/2), 2.53 eV for Pb on O (−, spin 1/2), 5.77 eV for B on Br (2−), 3.23 eV for Br on Pb (−), 5.69 eV for B on O (−), 5.80 eV for Br on B (−, spin 1/2), 5.89 eV for O on Pb (−, spin 1/2) and 6.72 eV for O on B (−). Where a defect costs more at a greater charge, by these energies it never takes that charge with the Fermi level in the gap. For a lower form of O on Pb (2−), B on Br (−), B on Br (5−) and Pb on O (5−) there is only a rough estimate from PBEsol, by which each would pin the Fermi level later. Interstitial O (2−) has 4 Pb at 2.34 to 2.42 Å and 3 O at 2.74 Å, and 3 O atoms have moved 0.7 Å away from it.", "Interstitial Pb (3+), O on B (3+), O on Pb (2+), O on Pb (+) and Br on B (4+) are left out, since each doesn't hold that charge here, and takes electrons from the valence band or from distant atoms. O on B (5−) is left out, since it doesn't hold that charge here, and gives electrons to the conduction band or to distant atoms. Whether a defect holds a charge was tested only in PBEsol or r²SCAN, so a state that is left out might be held with the Fermi level between r²SCAN's band edge and HSE06's. A hole or an electron in a wide orbital that is made of a band's own states is taken to move with that band's edge from r²SCAN to HSE06. The formation energies above include that change, which is 0.37 eV for the BO₃ vacancy (4+, spin 1/2) and 0.37 eV for the Pb vacancy (−, spin 1/2)."]}, "run_times": {"this_property": ["Our DFT code, r²SCAN single point, 2 runs (7 atoms): 6 s (100 k-points) and 17 s (288 k-points) on 4 vCPUs.", "Our DFT code, HSE06 single point with band energies (7 atoms, 36 k-points, bands at 1 k-point): 14 s on 16 vCPUs (AMD EPYC).", "Our DFT code, r²SCAN single point with band energies (7 atoms, 144 k-points, bands at 4 k-points): 11 s on 4 vCPUs (Intel Xeon).", "Our DFT code, r²SCAN DFPT Γ-point phonons, permittivity and Born charges with their ground state (7 atoms, 100 k-points, further k-points of its own for the field's response): 33 s on 16 vCPUs (Intel Xeon).", "pydefect, finite-size charge corrections, 193 runs: 2 to 4 s each on 4 vCPUs, summing to 9.5 min.", "Our DFT code, r²SCAN DFPT permittivity and Born charges with their ground state (7 atoms, 100 k-points, further k-points of its own for the field's response): 19 s on 4 vCPUs (AMD EPYC).", "Our DFT code, RPA@r²SCAN dielectric matrix at one q-point with its ground state (7 atoms, 9 k-points, 1,314 empty bands, 150 eV screening cutoff): 35 s on 16 vCPUs (Intel Xeon).", "Our DFT code, DD-RSH-CAM single point (7 atoms, 36 k-points): 10 s on 16 vCPUs (AMD EPYC).", "Our DFT code, DD-RSH-CAM's screened stand-in single point with band energies (7 atoms, 36 k-points, bands at 1 k-point): 19 s on 16 vCPUs (AMD EPYC).", "Its runs, timed or not, include those on the perfect crystal, and any on an element, but not those behind its hull of competing phases."]}}